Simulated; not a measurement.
{"formula": "Li2CaHfCl8", "space_group": "P-1", "property": "refractive index and optical absorption", "method": {"name": "r²SCAN+rVV10 by independent particles, moved to HSE06's gap, without excitons, local fields, phonons or spin–orbit coupling", "program": "dft", "known_error": "In our tests on 54 crystals with direct gaps over 1.2 eV, it missed the refractive index measured below the gap by 3% on average, while Abbe numbers were about a quarter too high, and absorption near the edge was often only half the measured."}, "notes": ["The onsets rest on HSE06's gap, which is too narrow in such halides, and leave out excitons, which lower a real edge and so take back part of that error. In our tests on five, that gap lay from 1.5 eV under the measured edge of absorption to 0.3 above it.", "Coordinates of k are in the reciprocal axes of the conventional cell.", "The remaining notes are on the crystal's structure and ground state.", "The gap of a halide in r²SCAN+rVV10 is typically 25 to 35% too narrow, by our tests."], "structure": {"cell": {"a": 6.336, "b": 6.378, "c": 7.882, "alpha": 72.37, "beta": 88.96, "gamma": 78.58}, "sites": [["Li", "2i", 0.4595, 0.3512, 0.1857], ["Ca", "1a", 0, 0, 0], ["Hf", "1b", 0, 0, 0.5], ["Cl", "2i", 0.1226, 0.2231, 0.6676], ["Cl", "2i", 0.1007, 0.2524, 0.2129], ["Cl", "2i", 0.356, 0.7625, 0.5347], ["Cl", "2i", 0.3924, 0.7402, 0.0609]], "relaxed_in": "r²SCAN+rVV10", "starting_structure": "a calculated one from the Alexandria database"}, "values": {"refractive_index_at_long_wavelengths": 1.74, "electronic_permittivity": 3.04, "refractive_index_at_589_nm": 1.77, "refractive_index_at_589_nm_by_polarisation": {"at 43° from b": 1.74, "at 21° from c": 1.78, "at 36° from a": 1.8}, "birefringence_at_long_wavelengths": 0.045, "birefringence_at_589_nm": 0.051, "abbe_number": 35, "onset_of_direct_absorption_at_1_per_μm_eV": 5.17, "onset_above_band_gap_eV": 0.23, "onset_of_direct_absorption_at_10_per_μm_eV": 5.62, "direct_absorption_at_589_nm_per_μm": 0, "efficiency_of_an_ideal_solar_cell_0.5_μm_thick_by_direct_absorption_percent": 0.0}, "ground_state": {"method": "r²SCAN+rVV10", "program": "dft", "energy_above_hull_meV_per_atom": 50, "magnetic_order": "none"}, "notes_on_the_results": {"notes": ["Every transition is moved up by 0.95 eV, which makes the least direct gap 5.06 eV, as in HSE06. The band gap in HSE06 is 4.94 eV, and without phonons nothing is absorbed between the two.", "The transition across r²SCAN+rVV10's least direct gap, at a point near k = (−0.07, 0.47, 0.03), is weak: its Kane energy 2|p|²/m is 0.01 eV, as a mean over polarisations. The first transition at that point whose mean Kane energy is 1 eV or more lies 1.37 eV higher.", "Some polarisation reaches 1 per μm at 5.13 eV, and at 5.43 eV all of them do, a spread of 0.31 eV. The first polarisation lies at 36° from b and the last at 50° from a, 78° apart.", "Up to 12 eV, the mean ε₂, smoothed by 0.1 eV, has peaks of 3.1 at 6.5 eV and 4.5 at 10.4 eV."]}, "run_times": {"this_property": ["HSE06 single point with band energies (12 atoms, 18 k-points, bands at 8 k-points): 21 s on 16 vCPUs (Intel Xeon).", "r²SCAN+rVV10 single point with independent-particle optics (12 atoms, 72 k-points, 36-point k-mesh for the optics, 114 bands, k·p interpolation between the k-points): 37 s on 16 vCPUs (Intel Xeon).", "r²SCAN+rVV10 single point with independent-particle optics (12 atoms, 72 k-points, 1 k-point for the optics, 38 empty bands): 16 s on 16 vCPUs (Intel Xeon).", "Together these used 20 vCPU-minutes."]}}